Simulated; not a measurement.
{"formula": "TiWTc", "space_group": "Cmcm", "property": "relaxed structure and formation energy", "method": {"name": "r²SCAN", "program": "dft", "known_error": "On alloys and other crystals with few anions or none in our tests, it missed measured formation enthalpies by 0.05 eV per atom and volumes by 1.5% on average. Its competing phases and elements may have used any of our builds. Put on one zero, their energies agreed within 0.13 meV per atom in nine of ten, but about one magnetic run in fifty ended in another state."}, "notes": ["A learned potential took the relaxation's first steps, and DFT finished it. No distortion of lower symmetry was looked for, except any that an order of spins or orbitals brings, so the crystal may be unstable against one.", "The values with spin–orbit coupling rest on a further run, with no atom moved. All the others leave it out.", "The hull is built from a list of measured and predicted phases of these elements, in the same method. Most of those were relaxed by a learned potential and then loosely by DFT, which in a few left the potential's cell as it was.", "In our tests the cohesive energies of 22 transition metals missed by 0.4 eV per atom on average, and a compound carries its elements' errors in proportion.", "The density takes Tc's mass number as 98.", "The states at the Fermi level are averaged over about 0.1 eV.", "The formation energy is relative to ω-Ti (lower in r²SCAN than its usual form), bcc W and hcp Tc.", "Our list of phases has no other structure of this formula, so none was compared.", "Technetium has no stable isotope, so this crystal is radioactive."], "values": {"formation_energy_eV_per_atom": -0.405, "energy_above_hull_meV_per_atom": 0, "cohesive_energy_eV_per_atom": 6.71, "band_gap_eV": 0.0, "states_at_fermi_level_per_eV_per_atom": 0.41, "unenhanced_sommerfeld_coefficient_mJ_per_K2_per_mol_of_atoms": 0.97, "density_g_per_cm3": 11.97, "volume_Å3_per_atom": 15.24, "magnetic_order": "none", "formation_energy_with_spin_orbit_eV_per_atom": -0.397, "band_gap_with_spin_orbit_eV": 0.0, "states_at_fermi_level_with_spin_orbit_per_eV_per_atom": 0.41, "dimensions_of_bonding": 3, "is_polar": false, "nearest_neighbours_Å": {"W–Tc": 2.65, "Ti–Tc": 2.68}, "neighbours": {"Ti": "6 Tc (4 at 2.68 and 2 at 2.71 Å), 4 W (2 at 2.83 and 2 at 3.12 Å) and 4 Ti (2 at 3.05 and 2 at 3.11 Å)", "W": "4 Tc (2 at 2.65 and 2 at 3.16 Å), 6 W (4 at 2.68 and 2 at 3.11 Å) and 4 Ti (2 at 2.83 and 2 at 3.12 Å)", "Tc": "4 W (2 at 2.65 and 2 at 3.16 Å), 6 Ti (4 at 2.68 and 2 at 2.71 Å) and 4 Tc (2 at 3.11 and 2 at 3.17 Å)"}, "lowest_mixture_of_other_formulas": [{"formula": "Ti3W2Tc3", "space_group": "Immm", "share_of_atoms": 0.849, "formation_energy_eV_per_atom": -0.446, "structure_is_by_analogy": true}, {"formula": "TiW15", "space_group": "Pm-3m", "share_of_atoms": 0.121, "formation_energy_eV_per_atom": -0.043, "structure_is_from": "our own calculations"}, {"formula": "TiWTc2", "space_group": "Fm-3m", "share_of_atoms": 0.03, "formation_energy_eV_per_atom": -0.454, "structure_is_from": "the Materials Project"}], "energy_above_that_mixture_meV_per_atom": -8}, "structure": {"cell": {"a": 3.114, "b": 13.465, "c": 4.361}, "sites": [["Ti", "4c", 0, 0.0795, 0.25], ["W", "4c", 0, 0.7552, 0.25], ["Tc", "4c", 0, 0.4145, 0.25]], "relaxed_in": "r²SCAN", "before_relaxation": {"source": "a calculated one from the Open Quantum Materials Database", "space_group": "Cmcm", "cell": {"a": 3.125, "b": 13.489, "c": 4.378}, "sites": [["Ti", "4c", 0, 0.0796, 0.25], ["W", "4c", 0, 0.7546, 0.25], ["Tc", "4c", 0, 0.415, 0.25]]}}, "notes_on_the_results": {"notes": ["The relaxed crystal is itself among the listed phases, one from OQMD.", "No lower state came from starting with parallel spins."]}, "run_times": {"relaxation_and_ground_state": ["The learned potential PET-MAD, first guess at the structure, which DFT may not use (6 atoms): 9 s on 4 vCPUs (Intel Xeon).", "r²SCAN single point, 5 runs (6 atoms): from 12 s (360 k-points, spin-polarised, light settings) to 25 s (972 k-points) on 4 vCPUs (Intel Xeon), summing to 78 s.", "r²SCAN relaxation (6 atoms, 450 k-points, 6 steps): 35 s on 4 vCPUs (Intel Xeon).", "r²SCAN relaxation (6 atoms, 972 k-points, 5 steps): 11 s on 16 vCPUs (Intel Xeon).", "r²SCAN single point with band energies (6 atoms, 560 k-points, bands at 375 k-points): 7 s on 16 vCPUs (Intel Xeon).", "r²SCAN single point with density of states (6 atoms, 288 k-points, 2,304-point k-mesh for the density of states): 20 s on 4 vCPUs (Intel Xeon).", "r²SCAN+SOC single point with density of states (6 atoms, 288 k-points, 2,304-point k-mesh for the density of states): 28 s on 16 vCPUs (Intel Xeon).", "Together these used 22 vCPU-minutes."]}}